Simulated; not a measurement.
{"formula": "Fe2VS3", "space_group": "P2_1/m", "property": "magnetic ordering temperature, exchange couplings and magnons", "method": {"name": "r²SCAN linear response, with a classical Monte Carlo", "program": "The DFT code and UppASD 6.0.2"}, "notes": ["The spins are turned slightly, with all the electrons free to relax, and the energy is mapped on E = −Σ J e·e over pairs of unit vectors, so a positive J favours parallel spins.", "The Curie–Weiss temperature is much rougher than an ordering temperature, and can have the wrong sign where couplings compete.", "A coupling's neighbours are the number of such pairs that an atom of its first site has, on average.", "An element's sites are numbered as they come in the structure.", "The remaining notes are on the crystal's structure and ground state.", "r²SCAN's large moments can open a gap in a chalcogenide or pnictide of Fe, Co or Ni that is really a metal, as FeSe is, though a real gap may also be over twice as wide.", "r²SCAN+rVV10 can choose the wrong magnetic order, or give one to a crystal that really has none.", "r²SCAN puts the magnetic metals Cr, Fe and Co too low in energy beside many of their compounds, so this crystal's energy above the hull may be too high."], "caution": "Some of these results are doubtful; see the notes after them.", "structure": {"cell": {"a": 6.791, "b": 3.439, "c": 9.193, "beta": 97.53}, "sites": [["Fe", "2e", 0.063, 0.25, 0.4284], ["Fe", "2e", 0.6236, 0.25, 0.0847], ["V", "2e", 0.2306, 0.25, 0.7107], ["S", "2e", 0.5599, 0.25, 0.8334], ["S", "2e", 0.7172, 0.25, 0.4771], ["S", "2e", 0.9455, 0.25, 0.1781]], "relaxed_in": "r²SCAN+rVV10", "starting_structure": "a guess, made by putting other elements into a known structure and scaling its cell"}, "values": {"neel_temperature_K": 482, "mean_field_temperature_K": 2030, "curie_weiss_temperature_K": -494, "model_keeps_the_order": true, "magnon_bandwidth_meV": 685, "fastest_magnon_speed_km_per_s": 32, "slowest_magnon_speed_km_per_s": 1.6, "mean_spins_with_what_they_induce_μB": {"Fe1": 3.12, "Fe2": 3.29, "V": 1.81}, "chief_couplings": [{"pair": "Fe1–Fe1", "distance_Å": 2.39, "neighbours": 2, "spins": "parallel", "J_meV": 224.2}, {"pair": "Fe1–Fe1", "distance_Å": 3.44, "neighbours": 2, "spins": "parallel", "J_meV": 2.7}, {"pair": "Fe2–V", "distance_Å": 2.64, "neighbours": 2, "spins": "opposed", "J_meV": -113.4}, {"pair": "Fe1–V", "distance_Å": 2.69, "neighbours": 1, "spins": "opposed", "J_meV": -123.6}, {"pair": "Fe1–V", "distance_Å": 2.81, "neighbours": 2, "spins": "opposed", "J_meV": -41.5}, {"pair": "Fe1–V", "distance_Å": 7.38, "neighbours": 2, "spins": "opposed", "J_meV": -1.4}, {"pair": "Fe1–V", "distance_Å": 7.38, "neighbours": 2, "spins": "parallel", "J_meV": -0.3}, {"pair": "Fe2–Fe2", "distance_Å": 2.74, "neighbours": 2, "spins": "opposed", "J_meV": -85.8}, {"pair": "Fe2–Fe2", "distance_Å": 3.44, "neighbours": 2, "spins": "parallel", "J_meV": -42.4}, {"pair": "Fe1–Fe2", "distance_Å": 4.05, "neighbours": 1, "spins": "parallel", "J_meV": 20.8}]}, "ground_state": {"method": "r²SCAN+rVV10", "program": "dft", "energy_above_hull_meV_per_atom": 78, "magnetic_order": "antiferromagnetic"}, "notes_on_the_results": {"notes": ["In this calculation it is an insulator, with a gap of 0.35 eV. That is judged on a k-mesh, between whose points so narrow a gap may close. The moment on S3 (0.13 μB) counts as induced, and not as a spin. Induced moments are by Hirshfeld's partitioning.", "All of one atom's couplings add up to: Fe1 +630, Fe2 +302, V +381 meV. In such a sum each counts as positive where it favours this order. The model fades them out between 7 and 14 Å, and each sum is of the faded ones, though the chief couplings are given whole. In the model, parallel spins lie 325 meV per spin above this order, with the structure held.", "In the model this order is stable against every small turn, so no spiral, canting or other order lies lower.", "In one direction its order has next to no stiffness, since its layers or chains are hardly coupled or since couplings cancel, and a lone layer or chain of such spins never quite orders. So the Monte Carlo's figure is only an estimate: the temperature at which the order spreads across the finite sample that was simulated, or across one of its layers. Whether and where the real crystal orders would depend on its anisotropy and on quantum fluctuations, which are left out.", "The magnons are from linear spin-wave theory without anisotropy. The highest magnons lie above this calculation's gap of about 0.35 eV, though the theory assumes that they lie far below the electrons' own excitations. So their bandwidth may be far too high.", "The response is on a k-mesh of 60 points, with a smearing of 0.05 eV.", "With the same couplings, quantum spins that all had one S would have mean-field and Curie–Weiss temperatures (S + 1)/S times as large as these classical ones. But the model's moments differ in size, and if the real spins do too, no such factor holds.", "For Cr, Mn, Fe and Ni, r²SCAN's couplings are usually too strong (judging by Alaei et al., arXiv:2504.15764). Classical spins order too low, which partly hides that in the temperature."]}, "run_times": {"this_property": ["r²SCAN single point (24 atoms, 36 k-points, spin-polarised, light settings): 10 s on 16 vCPUs (AMD EPYC).", "r²SCAN single point with exchange couplings (24 atoms, 60 k-points, spin-polarised): 5.9 min on 16 vCPUs (Intel Xeon).", "UppASD, classical Heisenberg Monte Carlo temperature scan with the model's ground state and spin waves (12 spins and 1,996 couplings per cell, supercells of some thousands of spins): 5.9 min on 2 vCPUs (AMD EPYC).", "UppASD, classical Heisenberg Monte Carlo temperature scan with the model's ground state and spin waves, repeated with runs 16 times as long (12 spins and 1,996 couplings per cell, supercells of some thousands of spins): 31 min on 4 vCPUs (Intel Xeon).", "Together these used 3.9 vCPU-hours."]}}